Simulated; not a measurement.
{"series": "Cl at the O vacancy of amorphous InGaZnO₄ in a stack of amorphous SiO₂ on amorphous InGaZnO₄ (model 2), by its depth at interface 1, amorphous InGaZnO₄ under amorphous SiO₂", "what_changes": "its depth, and with it the local bonds and strain, which differ from site to site", "about": "These values are gathered from the members' own records, and the series may have further members that aren't given here. A pair of members is compared in the methods that have both. The methods disagree on it if two put it in opposite orders, each by more than any stated margin, and it's otherwise too close to tell if one is within that margin. Signs are counted likewise. A percentage is null where the mean size is within the margin. Agreement between methods doesn't show that they're right.", "quantities": [{"quantity": "the binding energy against the free atoms or radicals, in eV, with the Fermi level at mid-gap in amorphous InGaZnO₄", "methods_and_checks": ["Plane-wave PAW DFT, with waves that fade out about a cutoff of 510 eV and end at 561, the one k-point (¼, ¼, ¼) and 0.01 eV of Gaussian smearing. The meta-GGA r²SCAN and the screened hybrid HSE06 each relaxed all the atoms, at a fixed lattice. The learned potential PET-MAD proposed the forms. Each defect is in its lowest held charge, and a group such as OH is whole unless a note says otherwise. A layer's band edges are calculated apart, in the same functional on a k-mesh, and lined up by the potential at its inner atoms. They are the bulk material's, and lack a thin layer's confinement, though a monolayer's are those of the lone sheet. A crystal's have r²SCAN's shift from spin–orbit coupling, which nothing else has, and a glass's lie in the tails of its bands. Against 10 measured activation energies of H₂'s reaction with dangling bonds and of the H's loss, with zero-point terms, HSE06 was 0.35 eV off on average (16% of their size). That missed our marks, but beat predicting no change between like cases. The others' mean misses were: HISS 0.36 eV (17%), r²SCAN 0.39 eV (18%). At the Si and Ge of a channel, its barriers counted from H₂ in the gas were on average 0.33 eV too low (21%), and its energies to free an H atom 0.48 eV too high (18%). Some of the measured barriers count from H₂ dissolved in the oxide, which could move that first error by 0.1 eV (6%) either way. Those are all in Si, SiGe, SiC or SiO₂, and no other material's, passivant's or step's energy was checked. r²SCAN's anharmonic X–H stretches were on average 2.6% from 12 measured ones, some of them on free surfaces. That failed our check, as it did no better between like cases than predicting no change. Against 10 measured levels of dangling bonds at Si and SiC under SiO₂, HSE06 was 0.58 eV off on average (28% of the gap). That failed our check, as it did no better between like cases than predicting no change. On Si its +1/0 levels were on average 0.31 eV too low (28%), and its 0/−1 levels 0.13 eV too high (12%). On SiC those of a C adatom over a second-layer C, which may not be the measured centre, were 2.01 eV too high (62%). Against 46 measured levels of main-group defects in bulk crystals, placed in the middle of such stacks' channels, HSE06 gave a value for 43, and was 0.13 eV off on average (7% of the gap). That missed our marks, but beat predicting no change between like cases. Against 24 measured levels of transition metals placed likewise, HSE06 was 0.18 eV off on average (13% of the gap). That passed our check. Against 9 measured levels in insulators, which are less surely assigned, HSE06 gave a value for 7, and was 0.54 eV off on average (8% of the insulator's calculated gap), mostly too low. That missed our marks, but beat predicting no change between like cases. Against 36 measured valence offsets at insulators, HSE06 was 0.73 eV off on average (36% of their size), mostly too low. That missed our marks, but beat predicting no change between like cases. HSE06's isotropic hyperfine couplings were a median of 22% from 9 measured ones. That missed our marks, but beat predicting no change between like cases. For amorphous SiO₂ on amorphous InGaZnO₄ (model 2), the HSE06 barrier for holes from amorphous InGaZnO₄ into amorphous SiO₂, as a mean over its interfaces, is 0.48 eV (30%) under one laboratory's measurement."], "members": [{"member": "at a depth of 1.2 Å (O76, which was bonded to two Zn and one In)", "note": "At mid-gap HSE06 has the charge +2 when bare, and +1 with the passivant. Bare: In HSE06's charge +2 every held start rebonded, so that the defect left the site at which it was made, or spread into the glass. A level to a charge that stayed includes that rearrangement, which needn't be undone when the carrier returns. Bare: In r²SCAN charge +2 lies 0.60 eV lower, by its relaxation alone, once the defect has moved to a site nearby, which r²SCAN's values leave out and the other functionals' include. So its levels and U with that charge don't compare with theirs. Bare: In charge +2 the atoms ended in different forms in HSE06 and r²SCAN, so part of their difference is one of structure. ", "HISS": 2.0, "r²SCAN": 3.31}, {"member": "at a depth of 2.3 Å (O106, which was bonded to one Ga, one In and one Zn)", "note": "At mid-gap HSE06 has the charge +2 when bare, and +1 with the passivant. Bare: In HSE06's charge +2 the atoms that have moved or rebonded reach nearly or right across the cell, so that form may need its own periodic images. Bare: In HSE06's charge +2 every held start rebonded, so that the defect left the site at which it was made, or spread into the glass. A level to a charge that stayed includes that rearrangement, which needn't be undone when the carrier returns. Bare: In HSE06 these atoms have left their sites in the clean stack, by up to 3.5 Å: in charge 0, Ga19 and Zn44. The energies and levels of such a charge include that rearrangement. Bare: In charge 0 the atoms ended in different forms in HSE06 and r²SCAN, so part of their difference is one of structure.", "HSE06": 0.6, "HISS": 0.6}, {"member": "at a depth of 3.2 Å (O131, which was bonded to two Ga and one Zn)", "note": "At mid-gap HSE06 has the charge +2 when bare, and +1 with the passivant. Bare: In HSE06's charge +2, +1 and 0 the atoms that have moved or rebonded reach nearly or right across the cell, so that form may need its own periodic images. Bare: In r²SCAN charge +2 lies 1.48 eV lower, by its relaxation alone, once the defect has moved to a site nearby, which isn't counted here. Bare: In charge +2 and 0 the atoms ended in different forms in HSE06 and r²SCAN, so part of their difference is one of structure. ", "HSE06": 2.85, "HISS": 2.96, "r²SCAN": 3.35}, {"member": "at a depth of 6.6 Å (O110, which was bonded to three Ga and one In)", "note": "At mid-gap HSE06 has the charge +2 when bare, and +1 with the passivant. Bare: In r²SCAN charge +2 lies 0.90 eV lower, by its relaxation alone, once the defect has moved to a site nearby, which isn't counted here. Bare: In charge +2 and 0 the atoms ended in different forms in HSE06 and r²SCAN, so part of their difference is one of structure. ", "HSE06": 2.98, "HISS": 3.14, "r²SCAN": 3.4}]}, {"quantity": "the energy that passivation takes up, in eV, with atoms exchanged with their elements and the Fermi level at mid-gap in amorphous InGaZnO₄", "methods_and_checks": ["Plane-wave PAW DFT, with waves that fade out about a cutoff of 510 eV and end at 561, the one k-point (¼, ¼, ¼) and 0.01 eV of Gaussian smearing. The meta-GGA r²SCAN and the screened hybrid HSE06 each relaxed all the atoms, at a fixed lattice. The learned potential PET-MAD proposed the forms. Each defect is in its lowest held charge, and a group such as OH is whole unless a note says otherwise. A layer's band edges are calculated apart, in the same functional on a k-mesh, and lined up by the potential at its inner atoms. They are the bulk material's, and lack a thin layer's confinement, though a monolayer's are those of the lone sheet. A crystal's have r²SCAN's shift from spin–orbit coupling, which nothing else has, and a glass's lie in the tails of its bands. Against 10 measured activation energies of H₂'s reaction with dangling bonds and of the H's loss, with zero-point terms, HSE06 was 0.35 eV off on average (16% of their size). That missed our marks, but beat predicting no change between like cases. The others' mean misses were: HISS 0.36 eV (17%), r²SCAN 0.39 eV (18%). At the Si and Ge of a channel, its barriers counted from H₂ in the gas were on average 0.33 eV too low (21%), and its energies to free an H atom 0.48 eV too high (18%). Some of the measured barriers count from H₂ dissolved in the oxide, which could move that first error by 0.1 eV (6%) either way. Those are all in Si, SiGe, SiC or SiO₂, and no other material's, passivant's or step's energy was checked. r²SCAN's anharmonic X–H stretches were on average 2.6% from 12 measured ones, some of them on free surfaces. That failed our check, as it did no better between like cases than predicting no change. Against 10 measured levels of dangling bonds at Si and SiC under SiO₂, HSE06 was 0.58 eV off on average (28% of the gap). That failed our check, as it did no better between like cases than predicting no change. On Si its +1/0 levels were on average 0.31 eV too low (28%), and its 0/−1 levels 0.13 eV too high (12%). On SiC those of a C adatom over a second-layer C, which may not be the measured centre, were 2.01 eV too high (62%). Against 46 measured levels of main-group defects in bulk crystals, placed in the middle of such stacks' channels, HSE06 gave a value for 43, and was 0.13 eV off on average (7% of the gap). That missed our marks, but beat predicting no change between like cases. Against 24 measured levels of transition metals placed likewise, HSE06 was 0.18 eV off on average (13% of the gap). That passed our check. Against 9 measured levels in insulators, which are less surely assigned, HSE06 gave a value for 7, and was 0.54 eV off on average (8% of the insulator's calculated gap), mostly too low. That missed our marks, but beat predicting no change between like cases. Against 36 measured valence offsets at insulators, HSE06 was 0.73 eV off on average (36% of their size), mostly too low. That missed our marks, but beat predicting no change between like cases. HSE06's isotropic hyperfine couplings were a median of 22% from 9 measured ones. That missed our marks, but beat predicting no change between like cases. For amorphous SiO₂ on amorphous InGaZnO₄ (model 2), the HSE06 barrier for holes from amorphous InGaZnO₄ into amorphous SiO₂, as a mean over its interfaces, is 0.48 eV (30%) under one laboratory's measurement."], "members": [{"member": "at a depth of 1.2 Å (O76, which was bonded to two Zn and one In)", "note": "At mid-gap HSE06 has the charge +2 when bare, and +1 with the passivant. Bare: In HSE06's charge +2 every held start rebonded, so that the defect left the site at which it was made, or spread into the glass. A level to a charge that stayed includes that rearrangement, which needn't be undone when the carrier returns. Bare: In r²SCAN charge +2 lies 0.60 eV lower, by its relaxation alone, once the defect has moved to a site nearby, which r²SCAN's values leave out and the other functionals' include. So its levels and U with that charge don't compare with theirs. Bare: In charge +2 the atoms ended in different forms in HSE06 and r²SCAN, so part of their difference is one of structure. ", "HISS": -0.8, "r²SCAN": -2.01}, {"member": "at a depth of 2.3 Å (O106, which was bonded to one Ga, one In and one Zn)", "note": "At mid-gap HSE06 has the charge +2 when bare, and +1 with the passivant. Bare: In HSE06's charge +2 the atoms that have moved or rebonded reach nearly or right across the cell, so that form may need its own periodic images. Bare: In HSE06's charge +2 every held start rebonded, so that the defect left the site at which it was made, or spread into the glass. A level to a charge that stayed includes that rearrangement, which needn't be undone when the carrier returns. Bare: In HSE06 these atoms have left their sites in the clean stack, by up to 3.5 Å: in charge 0, Ga19 and Zn44. The energies and levels of such a charge include that rearrangement. Bare: In charge 0 the atoms ended in different forms in HSE06 and r²SCAN, so part of their difference is one of structure."}, {"member": "at a depth of 3.2 Å (O131, which was bonded to two Ga and one Zn)", "note": "At mid-gap HSE06 has the charge +2 when bare, and +1 with the passivant. Bare: In HSE06's charge +2, +1 and 0 the atoms that have moved or rebonded reach nearly or right across the cell, so that form may need its own periodic images. Bare: In r²SCAN charge +2 lies 1.48 eV lower, by its relaxation alone, once the defect has moved to a site nearby, which isn't counted here. Bare: In charge +2 and 0 the atoms ended in different forms in HSE06 and r²SCAN, so part of their difference is one of structure. ", "r²SCAN": -2.05}, {"member": "at a depth of 6.6 Å (O110, which was bonded to three Ga and one In)", "note": "At mid-gap HSE06 has the charge +2 when bare, and +1 with the passivant. Bare: In r²SCAN charge +2 lies 0.90 eV lower, by its relaxation alone, once the defect has moved to a site nearby, which isn't counted here. Bare: In charge +2 and 0 the atoms ended in different forms in HSE06 and r²SCAN, so part of their difference is one of structure. ", "HSE06": -1.68, "HISS": -1.93, "r²SCAN": -2.1}]}]}